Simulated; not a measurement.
{"material": "amorphous Al₀.₉La₀.₁O₁.₅ on 4H-SiC", "family": "amorphous insulators on GaN and silicon carbide", "design": {"channel": "4H-SiC", "host": "Al", "guest": "La", "share": 0.1, "nitrogen": 0}, "what": "one periodic stack of amorphous Al₀.₉La₀.₁O₁.₅ and 4H-SiC(0001), with two interfaces", "formula": "Al40La4C120H24O78Si120", "method": "Quenched from the melt with the learned potential PET-MAD, and partly relaxed in r²SCAN with the channel's inner planes held. The barriers use this stack's line-up, HSE06 edges for the channel, and dielectric-dependent PBE0 edges for the vibrating glass. The channel is two mirrored halves, whose backs are capped with hydrogen and face each other across a gap.", "check_against_measurements": {"summary": "Barriers for holes were compared with 18 photoemission values from three groups, mostly of simple oxides on GaN. A change of insulator within one group's values was 0.63 eV off, against 1.03 eV for predicting no change, but among the metal oxides alone it was hardly better than predicting no change. Barriers for electrons failed the same check (1.6 eV off, no better than no change), and oxynitrides, the interface's own dipole and the other properties are unchecked.", "properties": {"barrier for holes": {"bar": "missed, with an error in a change of 0.63 eV, where 0.5 was allowed and predicting no change gives 1.03", "least_change_taken_as_resolved": "0.65 eV"}}, "failed": {"barrier for electrons": "an error in a change of 1.63 eV, against a bar of 0.50 and 1.60 for predicting no change"}}, "known_limit": "Against 12 measured cases on GaN and SiC, ten of this method's conduction edges were within about 0.8 eV, as often high as low. MgO's was about 3 eV too low, and that of an oxide of Al and Ti 1.5 eV too high. So a change in the barrier for electrons between insulators was no better than predicting none.", "caveats": ["By our own rule, a cell is partly crystallised if its cations' strongest Bragg peak is over half a perfect crystal's. Glassy ones have 0.15 to 0.4 of it, and some lie between.", "The hybrid's gaps of these glasses can miss those of real films by about 2 eV either way. Silica's is 9.9 eV against a measured 8.9 (Afanas'ev and Stesmans, 2000), and MgO's barriers on GaN are 2.3 eV for holes and 0.1 for electrons, against a measured 1.2 and 2.8 (Supardan and colleagues, 2019)."], "against_photoemission": "This very pair wasn't compared. In the check's Al₂O₃ on 4H-SiC, the insulator's conduction edge over the channel's valence edge is 0.82 eV below one group's measured value, and the barrier for holes is 0.71 eV above one group's measured value. This design may miss by another amount.", "quench_ps": 14.1, "partly_crystallised": false, "strongest_bragg_peak_of_the_cations": 0.239, "barriers_ev": {"electrons": 1.753, "holes": 2.167}, "r2scan_gap_at_one_k_point_ev": 2.179, "largest_force_left_ev_angstrom": 0.117, "structure_from_learned_potential": {"lattice_angstrom": [[9.228, 5.328, 0.0], [-9.228, 5.328, 0.0], [0.0, 0.0, 44.794]], "sites_fractional": [["Si", 0.0026, 0.5076, 0.61], ["Si", 0.1659, 0.8402, 0.6083], ["Si", 0.0011, 0.0039, 0.6098], ["Si", 0.1677, 0.3398, 0.6138], ["Si", 0.332, 0.6733, 0.6107], ["Si", 0.3368, 0.1693, 0.6112], ["Si", 0.497, 0.4975, 0.6132], ["Si", 0.6661, 0.8394, 0.6122], ["Si", 0.4989, 0.0006, 0.6123], ["Si", 0.6686, 0.3372, 0.612], ["Si", 0.8381, 0.6696, 0.6119], ["Si", 0.8373, 0.169, 0.6134], ["C", 0.1674, 0.6722, 0.5962], ["C", 0.3355, 0.0033, 0.5968], ["C", 0.17, 0.1739, 0.5986], ["C", 0.3337, 0.5044, 0.599], ["C", 0.4998, 0.8362, 0.5975], ["C", 0.5022, 0.3361, 0.5975], ["C", 0.6668, 0.6684, 0.6003], ["C", 0.8331, 0.0032, 0.5974], ["C", 0.6682, 0.1681, 0.5996], ["C", 0.8337, 0.5023, 0.5973], ["C", 0.9987, 0.8359, 0.596], ["C", 0.0012, 0.3372, 0.5988], ["Si", 0.1669, 0.6675, 0.5546], ["Si", 0.3341, 0.0007, 0.555], ["Si", 0.1675, 0.1686, 0.5559], ["Si", 0.3333, 0.5003, 0.556], ["Si", 0.5, 0.8339, 0.5554], ["Si", 0.5005, 0.3339, 0.5556], ["Si", 0.6665, 0.6668, 0.5565], ["Si", 0.8328, 0.0006, 0.5555], ["Si", 0.667, 0.1667, 0.5563], ["Si", 0.833, 0.5002, 0.5553], ["Si", 0.9993, 0.8333, 0.5546], ["Si", 0.0001, 0.3334, 0.556], ["C", 0.1667, 0.5, 0.5416], ["C", 0.3333, 0.8333, 0.5416], ["C", 0.1667, 1.0, 0.5416], ["C", 0.3333, 0.3333, 0.5416], ["C", 0.5, 0.6667, 0.5416], ["C", 0.5, 0.1667, 0.5416], ["C", 0.6667, 0.5, 0.5416], ["C", 0.8333, 0.8333, 0.5416], ["C", 0.6667, 1.0, 0.5416], ["C", 0.8333, 0.3333, 0.5416], ["C", 0.0, 0.6667, 0.5416], ["C", 0.0, 0.1667, 0.5416], ["Si", 0.1667, 0.5, 0.4994], ["Si", 0.3333, 0.8333, 0.4994], ["Si", 0.1667, 1.0, 0.4994], ["Si", 0.3333, 0.3333, 0.4994], ["Si", 0.5, 0.6667, 0.4994], ["Si", 0.5, 0.1667, 0.4994], ["Si", 0.6667, 0.5, 0.4994], ["Si", 0.8333, 0.8333, 0.4994], ["Si", 0.6667, 1.0, 0.4994], ["Si", 0.8333, 0.3333, 0.4994], ["Si", 0.0, 0.6667, 0.4994], ["Si", 0.0, 0.1667, 0.4994], ["C", 0.1667, 0.6667, 0.4853], ["C", 0.3333, 0.0, 0.4853], ["C", 0.1667, 0.1667, 0.4853], ["C", 0.3333, 0.5, 0.4853], ["C", 0.5, 0.8333, 0.4853], ["C", 0.5, 0.3333, 0.4853], ["C", 0.6667, 0.6667, 0.4853], ["C", 0.8333, 0.0, 0.4853], ["C", 0.6667, 0.1667, 0.4853], ["C", 0.8333, 0.5, 0.4853], ["C", 0.0, 0.8333, 0.4853], ["C", 0.0, 0.3333, 0.4853], ["Si", 0.1667, 0.6667, 0.4431], ["Si", 0.3333, 0.0, 0.4431], ["Si", 0.1667, 0.1667, 0.4431], ["Si", 0.3333, 0.5, 0.4431], ["Si", 0.5, 0.8333, 0.4431], ["Si", 0.5, 0.3333, 0.4431], ["Si", 0.6667, 0.6667, 0.4431], ["Si", 0.8333, 0.0, 0.4431], ["Si", 0.6667, 0.1667, 0.4431], ["Si", 0.8333, 0.5, 0.4431], ["Si", 0.0, 0.8333, 0.4431], ["Si", 0.0, 0.3333, 0.4431], ["C", 1.0, 0.5, 0.4292], ["C", 0.1667, 0.8333, 0.4292], ["C", 0.0, 0.0, 0.4292], ["C", 0.1667, 0.3333, 0.4292], ["C", 0.3333, 0.6667, 0.4292], ["C", 0.3333, 0.1667, 0.4292], ["C", 0.5, 0.5, 0.4292], ["C", 0.6667, 0.8333, 0.4292], ["C", 0.5, 1.0, 0.4292], ["C", 0.6667, 0.3333, 0.4292], ["C", 0.8333, 0.6667, 0.4292], ["C", 0.8333, 0.1667, 0.4292], ["Si", 1.0, 0.5, 0.3869], ["Si", 0.1667, 0.8333, 0.3869], ["Si", 0.0, 0.0, 0.3869], ["Si", 0.1667, 0.3333, 0.3869], ["Si", 0.3333, 0.6667, 0.3869], ["Si", 0.3333, 0.1667, 0.3869], ["Si", 0.5, 0.5, 0.3869], ["Si", 0.6667, 0.8333, 0.3869], ["Si", 0.5, 1.0, 0.3869], ["Si", 0.6667, 0.3333, 0.3869], ["Si", 0.8333, 0.6667, 0.3869], ["Si", 0.8333, 0.1667, 0.3869], ["C", 0.1667, 0.6667, 0.3729], ["C", 0.3333, 0.0, 0.3729], ["C", 0.1667, 0.1667, 0.3729], ["C", 0.3333, 0.5, 0.3729], ["C", 0.5, 0.8333, 0.3729], ["C", 0.5, 0.3333, 0.3729], ["C", 0.6667, 0.6667, 0.3729], ["C", 0.8333, 0.0, 0.3729], ["C", 0.6667, 0.1667, 0.3729], ["C", 0.8333, 0.5, 0.3729], ["C", 0.0, 0.8333, 0.3729], ["C", 0.0, 0.3333, 0.3729], ["H", 0.1667, 0.6667, 0.349], ["H", 0.3333, 0.0, 0.349], ["H", 0.1667, 0.1667, 0.349], ["H", 0.3333, 0.5, 0.349], ["H", 0.5, 0.8333, 0.349], ["H", 0.5, 0.3333, 0.349], ["H", 0.6667, 0.6667, 0.349], ["H", 0.8333, 0.0, 0.349], ["H", 0.6667, 0.1667, 0.349], ["H", 0.8333, 0.5, 0.349], ["H", 0.0, 0.8333, 0.349], ["H", 0.0, 0.3333, 0.349], ["Si", 0.9966, 0.5008, 0.0003], ["Si", 0.1663, 0.8372, 0.9991], ["Si", 0.9942, 0.9963, 0.0017], ["Si", 0.1622, 0.33, 0.9996], ["Si", 0.3271, 0.6624, 0.9982], ["Si", 0.3302, 0.1722, 0.9993], ["Si", 0.4991, 0.5013, 0.002], ["Si", 0.6655, 0.8322, 0.9999], ["Si", 0.4974, 0.0034, 0.9988], ["Si", 0.6621, 0.3319, 0.0009], ["Si", 0.8312, 0.6643, 0.9989], ["Si", 0.8273, 0.1585, 0.9983], ["C", 0.1645, 0.6678, 0.0134], ["C", 0.3312, 0.0044, 0.0132], ["C", 0.1628, 0.166, 0.014], ["C", 0.3287, 0.4977, 0.0136], ["C", 0.4957, 0.8316, 0.0119], ["C", 0.496, 0.333, 0.015], ["C", 0.6673, 0.6673, 0.0142], ["C", 0.8289, 0.9969, 0.0149], ["C", 0.6656, 0.1661, 0.0138], ["C", 0.8315, 0.5001, 0.0137], ["C", 0.9964, 0.8297, 0.0137], ["C", 0.9963, 0.3318, 0.0125], ["Si", 0.1666, 0.6671, 0.0558], ["Si", 0.3331, 0.0012, 0.0557], ["Si", 0.1665, 0.1671, 0.0563], ["Si", 0.3321, 0.4995, 0.0561], ["Si", 0.499, 0.833, 0.0553], ["Si", 0.4988, 0.3325, 0.0566], ["Si", 0.6676, 0.6673, 0.0564], ["Si", 0.8321, 0.9994, 0.0565], ["Si", 0.6666, 0.1662, 0.0559], ["Si", 0.8334, 0.5005, 0.0562], ["Si", 0.999, 0.8321, 0.0561], ["Si", 0.9992, 0.3329, 0.0557], ["C", 0.1667, 0.5, 0.0701], ["C", 0.3333, 0.8333, 0.0701], ["C", 0.1667, 1.0, 0.0701], ["C", 0.3333, 0.3333, 0.0701], ["C", 0.5, 0.6667, 0.0701], ["C", 0.5, 0.1667, 0.0701], ["C", 0.6667, 0.5, 0.0701], ["C", 0.8333, 0.8333, 0.0701], ["C", 0.6667, 1.0, 0.0701], ["C", 0.8333, 0.3333, 0.0701], ["C", 0.0, 0.6667, 0.0701], ["C", 0.0, 0.1667, 0.0701], ["Si", 0.1667, 0.5, 0.1124], ["Si", 0.3333, 0.8333, 0.1124], ["Si", 0.1667, 1.0, 0.1124], ["Si", 0.3333, 0.3333, 0.1124], ["Si", 0.5, 0.6667, 0.1124], ["Si", 0.5, 0.1667, 0.1124], ["Si", 0.6667, 0.5, 0.1124], ["Si", 0.8333, 0.8333, 0.1124], ["Si", 0.6667, 1.0, 0.1124], ["Si", 0.8333, 0.3333, 0.1124], ["Si", 0.0, 0.6667, 0.1124], ["Si", 0.0, 0.1667, 0.1124], ["C", 0.1667, 0.6667, 0.1265], ["C", 0.3333, 0.0, 0.1265], ["C", 0.1667, 0.1667, 0.1265], ["C", 0.3333, 0.5, 0.1265], ["C", 0.5, 0.8333, 0.1265], ["C", 0.5, 0.3333, 0.1265], ["C", 0.6667, 0.6667, 0.1265], ["C", 0.8333, 0.0, 0.1265], ["C", 0.6667, 0.1667, 0.1265], ["C", 0.8333, 0.5, 0.1265], ["C", 0.0, 0.8333, 0.1265], ["C", 0.0, 0.3333, 0.1265], ["Si", 0.1667, 0.6667, 0.1686], ["Si", 0.3333, 0.0, 0.1686], ["Si", 0.1667, 0.1667, 0.1686], ["Si", 0.3333, 0.5, 0.1686], ["Si", 0.5, 0.8333, 0.1686], ["Si", 0.5, 0.3333, 0.1686], ["Si", 0.6667, 0.6667, 0.1686], ["Si", 0.8333, 0.0, 0.1686], ["Si", 0.6667, 0.1667, 0.1686], ["Si", 0.8333, 0.5, 0.1686], ["Si", 0.0, 0.8333, 0.1686], ["Si", 0.0, 0.3333, 0.1686], ["C", 1.0, 0.5, 0.1826], ["C", 0.1667, 0.8333, 0.1826], ["C", 0.0, 0.0, 0.1826], ["C", 0.1667, 0.3333, 0.1826], ["C", 0.3333, 0.6667, 0.1826], ["C", 0.3333, 0.1667, 0.1826], ["C", 0.5, 0.5, 0.1826], ["C", 0.6667, 0.8333, 0.1826], ["C", 0.5, 1.0, 0.1826], ["C", 0.6667, 0.3333, 0.1826], ["C", 0.8333, 0.6667, 0.1826], ["C", 0.8333, 0.1667, 0.1826], ["Si", 1.0, 0.5, 0.2248], ["Si", 0.1667, 0.8333, 0.2248], ["Si", 0.0, 0.0, 0.2248], ["Si", 0.1667, 0.3333, 0.2248], ["Si", 0.3333, 0.6667, 0.2248], ["Si", 0.3333, 0.1667, 0.2248], ["Si", 0.5, 0.5, 0.2248], ["Si", 0.6667, 0.8333, 0.2248], ["Si", 0.5, 1.0, 0.2248], ["Si", 0.6667, 0.3333, 0.2248], ["Si", 0.8333, 0.6667, 0.2248], ["Si", 0.8333, 0.1667, 0.2248], ["C", 0.1667, 0.6667, 0.2389], ["C", 0.3333, 0.0, 0.2389], ["C", 0.1667, 0.1667, 0.2389], ["C", 0.3333, 0.5, 0.2389], ["C", 0.5, 0.8333, 0.2389], ["C", 0.5, 0.3333, 0.2389], ["C", 0.6667, 0.6667, 0.2389], ["C", 0.8333, 0.0, 0.2389], ["C", 0.6667, 0.1667, 0.2389], ["C", 0.8333, 0.5, 0.2389], ["C", 0.0, 0.8333, 0.2389], ["C", 0.0, 0.3333, 0.2389], ["H", 0.1667, 0.6667, 0.2628], ["H", 0.3333, 0.0, 0.2628], ["H", 0.1667, 0.1667, 0.2628], ["H", 0.3333, 0.5, 0.2628], ["H", 0.5, 0.8333, 0.2628], ["H", 0.5, 0.3333, 0.2628], ["H", 0.6667, 0.6667, 0.2628], ["H", 0.8333, 0.0, 0.2628], ["H", 0.6667, 0.1667, 0.2628], ["H", 0.8333, 0.5, 0.2628], ["H", 0.0, 0.8333, 0.2628], ["H", 0.0, 0.3333, 0.2628], ["O", 0.1601, 0.8464, 0.646], ["Al", 0.009, 0.0173, 0.716], ["O", 0.8117, 0.444, 0.9097], ["O", 0.155, 0.0291, 0.9154], ["O", 0.6779, 0.2556, 0.8563], ["O", 0.9231, 0.2256, 0.8426], ["O", 0.0624, 0.7074, 0.9121], ["O", 0.9433, 0.1279, 0.6984], ["O", 0.1237, 0.9497, 0.697], ["O", 0.4975, 0.245, 0.8068], ["O", 0.914, 0.3925, 0.6933], ["O", 0.6731, 0.0464, 0.9137], ["O", 0.2418, 0.2699, 0.8156], ["Al", 0.914, 0.5752, 0.9362], ["La", 0.8692, 0.2666, 0.893], ["Al", 0.7758, 0.9818, 0.9355], ["O", 0.2755, 0.7097, 0.8692], ["O", 0.4826, 0.9867, 0.6494], ["Al", 0.0466, 0.1759, 0.8278], ["O", 0.171, 0.4262, 0.7034], ["O", 0.1516, 0.3225, 0.9606], ["Al", 0.6575, 0.6546, 0.9414], ["O", 0.9603, 0.0997, 0.9159], ["O", 0.6771, 0.3551, 0.6487], ["Al", 0.7953, 0.9909, 0.6757], ["Al", 0.4368, 0.6856, 0.8494], ["Al", 0.5305, 0.3531, 0.6755], ["La", 0.7287, 0.0021, 0.7579], ["O", 0.8667, 0.674, 0.6485], ["O", 0.3622, 0.9413, 0.909], ["O", 0.6947, 0.4909, 0.6935], ["Al", 0.3084, 0.3312, 0.8543], ["Al", 0.6573, 0.5806, 0.8298], ["O", 0.1618, 0.1848, 0.7321], ["Al", 0.8438, 0.4955, 0.6736], ["O", 0.0382, 0.6662, 0.6943], ["O", 0.5835, 0.7458, 0.7599], ["Al", 0.0222, 0.5209, 0.7251], ["O", 0.0012, 0.3613, 0.7502], ["Al", 0.49, 0.829, 0.6763], ["O", 0.8841, 0.5274, 0.7457], ["Al", 0.5118, 0.3424, 0.9444], ["O", 0.8211, 0.1309, 0.9628], ["Al", 0.506, 0.1469, 0.7751], ["O", 0.9966, 0.0004, 0.9657], ["O", 0.406, 0.9476, 0.7817], ["Al", 0.104, 0.6046, 0.8841], ["Al", 0.1664, 0.8204, 0.7183], ["O", 0.1655, 0.8444, 0.9633], ["Al", 0.225, 0.7937, 0.7735], ["O", 0.6277, 0.7174, 0.8454], ["Al", 0.0345, 0.0319, 0.8879], ["La", 0.9716, 0.8592, 0.7884], ["O", 0.527, 0.8817, 0.8552], ["Al", 0.7538, 0.7486, 0.8754], ["O", 0.4928, 0.013, 0.9632], ["O", 0.3184, 0.6899, 0.6475], ["O", 0.5862, 0.4925, 0.9182], ["O", 0.8846, 0.9125, 0.7446], ["Al", 0.5315, 0.0731, 0.927], ["O", 0.9996, 0.5039, 0.9622], ["O", 0.39, 0.0048, 0.8432], ["O", 0.3131, 0.8519, 0.6907], ["Al", 0.9892, 0.8498, 0.6671], ["Al", 0.357, 0.0249, 0.6711], ["O", 0.8537, 0.8604, 0.6893], ["Al", 0.1615, 0.3539, 0.7409], ["O", 0.1016, 0.4692, 0.9087], ["O", 0.4737, 0.4665, 0.6494], ["O", 0.1677, 0.3566, 0.6512], ["O", 0.0152, 0.5356, 0.6464], ["O", 0.8541, 0.3887, 0.8029], ["Al", 0.3889, 0.3293, 0.7895], ["O", 0.4109, 0.2322, 0.7579], ["O", 0.9274, 0.8864, 0.8658], ["Al", 0.3316, 0.4718, 0.6792], ["O", 0.7294, 0.7928, 0.9125], ["Al", 0.6402, 0.4058, 0.8906], ["O", 0.9979, 0.993, 0.6455], ["O", 0.4118, 0.7225, 0.8091], ["O", 0.6546, 0.0734, 0.8071], ["O", 0.5337, 0.2331, 0.9148], ["Al", 0.4841, 0.9236, 0.818], ["Al", 0.4972, 0.1945, 0.8439], ["Al", 0.122, 0.1385, 0.9435], ["O", 0.4386, 0.1673, 0.6979], ["O", 0.5132, 0.5081, 0.9656], ["O", 0.3546, 0.1624, 0.6472], ["O", 0.9519, 0.0555, 0.7993], ["Al", 0.7782, 0.233, 0.8263], ["O", 0.326, 0.2031, 0.9616], ["Al", 0.1687, 0.6984, 0.6649], ["O", 0.8238, 0.6517, 0.9602], ["Al", 0.3415, 0.2225, 0.7224], ["O", 0.3461, 0.5038, 0.858], ["O", 0.5184, 0.5107, 0.8018], ["Al", 0.1894, 0.8861, 0.9258], ["Al", 0.388, 0.8939, 0.8732], ["O", 0.4539, 0.6549, 0.6897], ["O", 0.3016, 0.6319, 0.9621], ["O", 0.4069, 0.3834, 0.701], ["Al", 0.8374, 0.3675, 0.7638], ["O", 0.822, 0.6327, 0.8115], ["O", 0.4578, 0.3106, 0.864], ["Al", 0.9476, 0.5696, 0.8202], ["O", 0.318, 0.4461, 0.7647], ["O", 0.6561, 0.8618, 0.6483], ["Al", 0.152, 0.486, 0.9457], ["O", 0.6425, 0.9374, 0.7008], ["La", 0.6573, 0.6719, 0.716], ["Al", 0.004, 0.2984, 0.6796], ["O", 0.6731, 0.2055, 0.7564], ["O", 0.1895, 0.6815, 0.7407], ["O", 0.132, 0.1821, 0.8642], ["O", 0.6505, 0.3395, 0.9654], ["O", 0.9807, 0.5259, 0.8556], ["O", 0.1608, 0.8971, 0.7531], ["O", 0.8558, 0.1657, 0.6502], ["Al", 0.4494, 0.6166, 0.7832], ["O", 0.6769, 0.8225, 0.9629], ["O", 0.0996, 0.7158, 0.8021], ["O", 0.7168, 0.5631, 0.8664]]}, "structure_after_r2scan": {"lattice_angstrom": [[9.228, 5.328, 0.0], [-9.228, 5.328, 0.0], [0.0, 0.0, 44.794]], "sites_fractional": [["Si", 0.0019, 0.505, 0.6101], ["Si", 0.1659, 0.8382, 0.6086], ["Si", 0.9999, 0.001, 0.6102], ["Si", 0.1676, 0.3373, 0.6138], ["Si", 0.3318, 0.671, 0.6105], ["Si", 0.3375, 0.1675, 0.6115], ["Si", 0.4975, 0.4954, 0.6132], ["Si", 0.6658, 0.8366, 0.6118], ["Si", 0.4992, 0.9986, 0.6122], ["Si", 0.6689, 0.335, 0.6119], ["Si", 0.8377, 0.6674, 0.6122], ["Si", 0.8372, 0.1666, 0.6134], ["C", 0.167, 0.6703, 0.5963], ["C", 0.3352, 0.0014, 0.5969], ["C", 0.1695, 0.1709, 0.599], ["C", 0.3339, 0.5025, 0.599], ["C", 0.4997, 0.8341, 0.5973], ["C", 0.5022, 0.3342, 0.5975], ["C", 0.6668, 0.6664, 0.6002], ["C", 0.8332, 0.0012, 0.5973], ["C", 0.6683, 0.1663, 0.5995], ["C", 0.8336, 0.5005, 0.5973], ["C", 0.9989, 0.8343, 0.5962], ["C", 0.0011, 0.3354, 0.5988], ["Si", 0.1667, 0.6673, 0.5547], ["Si", 0.334, 0.0004, 0.5551], ["Si", 0.1675, 0.168, 0.5561], ["Si", 0.3334, 0.5001, 0.5561], ["Si", 0.4999, 0.8336, 0.5554], ["Si", 0.5005, 0.3335, 0.5557], ["Si", 0.6666, 0.6663, 0.5565], ["Si", 0.8329, 0.0002, 0.5555], ["Si", 0.667, 0.1663, 0.5563], ["Si", 0.833, 0.5, 0.5554], ["Si", 0.9993, 0.833, 0.5548], ["Si", 0.0, 0.3331, 0.556], ["C", 0.1667, 0.5, 0.5416], ["C", 0.3333, 0.8333, 0.5416], ["C", 0.1667, 1.0, 0.5416], ["C", 0.3333, 0.3333, 0.5416], ["C", 0.5, 0.6667, 0.5416], ["C", 0.5, 0.1667, 0.5416], ["C", 0.6667, 0.5, 0.5416], ["C", 0.8333, 0.8333, 0.5416], ["C", 0.6667, 1.0, 0.5416], ["C", 0.8333, 0.3333, 0.5416], ["C", 0.0, 0.6667, 0.5416], ["C", 0.0, 0.1667, 0.5416], ["Si", 0.1667, 0.5, 0.4994], ["Si", 0.3333, 0.8333, 0.4994], ["Si", 0.1667, 1.0, 0.4994], ["Si", 0.3333, 0.3333, 0.4994], ["Si", 0.5, 0.6667, 0.4994], ["Si", 0.5, 0.1667, 0.4994], ["Si", 0.6667, 0.5, 0.4994], ["Si", 0.8333, 0.8333, 0.4994], ["Si", 0.6667, 1.0, 0.4994], ["Si", 0.8333, 0.3333, 0.4994], ["Si", 0.0, 0.6667, 0.4994], ["Si", 0.0, 0.1667, 0.4994], ["C", 0.1667, 0.6667, 0.4853], ["C", 0.3333, 0.0, 0.4853], ["C", 0.1667, 0.1667, 0.4853], ["C", 0.3333, 0.5, 0.4853], ["C", 0.5, 0.8333, 0.4853], ["C", 0.5, 0.3333, 0.4853], ["C", 0.6667, 0.6667, 0.4853], ["C", 0.8333, 0.0, 0.4853], ["C", 0.6667, 0.1667, 0.4853], ["C", 0.8333, 0.5, 0.4853], ["C", 0.0, 0.8333, 0.4853], ["C", 0.0, 0.3333, 0.4853], ["Si", 0.1667, 0.6667, 0.4431], ["Si", 0.3333, 0.0, 0.4431], ["Si", 0.1667, 0.1667, 0.4431], ["Si", 0.3333, 0.5, 0.4431], ["Si", 0.5, 0.8333, 0.4431], ["Si", 0.5, 0.3333, 0.4431], ["Si", 0.6667, 0.6667, 0.4431], ["Si", 0.8333, 0.0, 0.4431], ["Si", 0.6667, 0.1667, 0.4431], ["Si", 0.8333, 0.5, 0.4431], ["Si", 0.0, 0.8333, 0.4431], ["Si", 0.0, 0.3333, 0.4431], ["C", 1.0, 0.5, 0.4292], ["C", 0.1667, 0.8333, 0.4292], ["C", 0.0, 0.0, 0.4292], ["C", 0.1667, 0.3333, 0.4292], ["C", 0.3333, 0.6667, 0.4292], ["C", 0.3333, 0.1667, 0.4292], ["C", 0.5, 0.5, 0.4292], ["C", 0.6667, 0.8333, 0.4292], ["C", 0.5, 1.0, 0.4292], ["C", 0.6667, 0.3333, 0.4292], ["C", 0.8333, 0.6667, 0.4292], ["C", 0.8333, 0.1667, 0.4292], ["Si", 1.0, 0.5, 0.3869], ["Si", 0.1667, 0.8333, 0.3869], ["Si", 0.0, 0.0, 0.3869], ["Si", 0.1667, 0.3333, 0.3869], ["Si", 0.3333, 0.6667, 0.3869], ["Si", 0.3333, 0.1667, 0.3869], ["Si", 0.5, 0.5, 0.3869], ["Si", 0.6667, 0.8333, 0.3869], ["Si", 0.5, 1.0, 0.3869], ["Si", 0.6667, 0.3333, 0.3869], ["Si", 0.8333, 0.6667, 0.3869], ["Si", 0.8333, 0.1667, 0.3869], ["C", 0.1667, 0.6667, 0.3729], ["C", 0.3333, 0.0, 0.3729], ["C", 0.1667, 0.1667, 0.3729], ["C", 0.3333, 0.5, 0.3729], ["C", 0.5, 0.8333, 0.3729], ["C", 0.5, 0.3333, 0.3729], ["C", 0.6667, 0.6667, 0.3729], ["C", 0.8333, 0.0, 0.3729], ["C", 0.6667, 0.1667, 0.3729], ["C", 0.8333, 0.5, 0.3729], ["C", 0.0, 0.8333, 0.3729], ["C", 0.0, 0.3333, 0.3729], ["H", 0.1667, 0.6667, 0.349], ["H", 0.3333, 0.0, 0.349], ["H", 0.1667, 0.1667, 0.349], ["H", 0.3333, 0.5, 0.349], ["H", 0.5, 0.8333, 0.349], ["H", 0.5, 0.3333, 0.349], ["H", 0.6667, 0.6667, 0.349], ["H", 0.8333, 0.0, 0.349], ["H", 0.6667, 0.1667, 0.349], ["H", 0.8333, 0.5, 0.349], ["H", 0.0, 0.8333, 0.349], ["H", 0.0, 0.3333, 0.349], ["Si", 0.9986, 0.4992, 0.0007], ["Si", 0.168, 0.8349, 0.9994], ["Si", 0.9958, 0.995, 0.002], ["Si", 0.1643, 0.3287, 0.0002], ["Si", 0.3289, 0.6612, 0.9986], ["Si", 0.3323, 0.1708, 0.0], ["Si", 0.5007, 0.5003, 0.0022], ["Si", 0.6675, 0.8312, 0.0001], ["Si", 0.4993, 0.0023, 0.9987], ["Si", 0.6641, 0.3307, 0.0013], ["Si", 0.8333, 0.663, 0.999], ["Si", 0.8296, 0.1575, 0.9985], ["C", 0.166, 0.6664, 0.0137], ["C", 0.3329, 0.0027, 0.0134], ["C", 0.1643, 0.1646, 0.0144], ["C", 0.3309, 0.4967, 0.014], ["C", 0.4977, 0.831, 0.0119], ["C", 0.4979, 0.3323, 0.0153], ["C", 0.6691, 0.6664, 0.0143], ["C", 0.8306, 0.9958, 0.0152], ["C", 0.6673, 0.1649, 0.0138], ["C", 0.8332, 0.4988, 0.0139], ["C", 0.9983, 0.8287, 0.0138], ["C", 0.9978, 0.3306, 0.0128], ["Si", 0.1668, 0.6669, 0.0559], ["Si", 0.3334, 0.0009, 0.0557], ["Si", 0.1667, 0.1667, 0.0564], ["Si", 0.3324, 0.4992, 0.0562], ["Si", 0.4994, 0.8329, 0.0552], ["Si", 0.499, 0.3324, 0.0567], ["Si", 0.668, 0.6671, 0.0563], ["Si", 0.8322, 0.9991, 0.0565], ["Si", 0.6669, 0.166, 0.0558], ["Si", 0.8337, 0.5003, 0.0562], ["Si", 0.9992, 0.8317, 0.056], ["Si", 0.9993, 0.3326, 0.0557], ["C", 0.1667, 0.5, 0.0701], ["C", 0.3333, 0.8333, 0.0701], ["C", 0.1667, 1.0, 0.0701], ["C", 0.3333, 0.3333, 0.0701], ["C", 0.5, 0.6667, 0.0701], ["C", 0.5, 0.1667, 0.0701], ["C", 0.6667, 0.5, 0.0701], ["C", 0.8333, 0.8333, 0.0701], ["C", 0.6667, 1.0, 0.0701], ["C", 0.8333, 0.3333, 0.0701], ["C", 0.0, 0.6667, 0.0701], ["C", 0.0, 0.1667, 0.0701], ["Si", 0.1667, 0.5, 0.1124], ["Si", 0.3333, 0.8333, 0.1124], ["Si", 0.1667, 1.0, 0.1124], ["Si", 0.3333, 0.3333, 0.1124], ["Si", 0.5, 0.6667, 0.1124], ["Si", 0.5, 0.1667, 0.1124], ["Si", 0.6667, 0.5, 0.1124], ["Si", 0.8333, 0.8333, 0.1124], ["Si", 0.6667, 1.0, 0.1124], ["Si", 0.8333, 0.3333, 0.1124], ["Si", 0.0, 0.6667, 0.1124], ["Si", 0.0, 0.1667, 0.1124], ["C", 0.1667, 0.6667, 0.1265], ["C", 0.3333, 0.0, 0.1265], ["C", 0.1667, 0.1667, 0.1265], ["C", 0.3333, 0.5, 0.1265], ["C", 0.5, 0.8333, 0.1265], ["C", 0.5, 0.3333, 0.1265], ["C", 0.6667, 0.6667, 0.1265], ["C", 0.8333, 0.0, 0.1265], ["C", 0.6667, 0.1667, 0.1265], ["C", 0.8333, 0.5, 0.1265], ["C", 0.0, 0.8333, 0.1265], ["C", 0.0, 0.3333, 0.1265], ["Si", 0.1667, 0.6667, 0.1686], ["Si", 0.3333, 0.0, 0.1686], ["Si", 0.1667, 0.1667, 0.1686], ["Si", 0.3333, 0.5, 0.1686], ["Si", 0.5, 0.8333, 0.1686], ["Si", 0.5, 0.3333, 0.1686], ["Si", 0.6667, 0.6667, 0.1686], ["Si", 0.8333, 0.0, 0.1686], ["Si", 0.6667, 0.1667, 0.1686], ["Si", 0.8333, 0.5, 0.1686], ["Si", 0.0, 0.8333, 0.1686], ["Si", 0.0, 0.3333, 0.1686], ["C", 1.0, 0.5, 0.1826], ["C", 0.1667, 0.8333, 0.1826], ["C", 0.0, 0.0, 0.1826], ["C", 0.1667, 0.3333, 0.1826], ["C", 0.3333, 0.6667, 0.1826], ["C", 0.3333, 0.1667, 0.1826], ["C", 0.5, 0.5, 0.1826], ["C", 0.6667, 0.8333, 0.1826], ["C", 0.5, 1.0, 0.1826], ["C", 0.6667, 0.3333, 0.1826], ["C", 0.8333, 0.6667, 0.1826], ["C", 0.8333, 0.1667, 0.1826], ["Si", 1.0, 0.5, 0.2248], ["Si", 0.1667, 0.8333, 0.2248], ["Si", 0.0, 0.0, 0.2248], ["Si", 0.1667, 0.3333, 0.2248], ["Si", 0.3333, 0.6667, 0.2248], ["Si", 0.3333, 0.1667, 0.2248], ["Si", 0.5, 0.5, 0.2248], ["Si", 0.6667, 0.8333, 0.2248], ["Si", 0.5, 1.0, 0.2248], ["Si", 0.6667, 0.3333, 0.2248], ["Si", 0.8333, 0.6667, 0.2248], ["Si", 0.8333, 0.1667, 0.2248], ["C", 0.1667, 0.6667, 0.2389], ["C", 0.3333, 0.0, 0.2389], ["C", 0.1667, 0.1667, 0.2389], ["C", 0.3333, 0.5, 0.2389], ["C", 0.5, 0.8333, 0.2389], ["C", 0.5, 0.3333, 0.2389], ["C", 0.6667, 0.6667, 0.2389], ["C", 0.8333, 0.0, 0.2389], ["C", 0.6667, 0.1667, 0.2389], ["C", 0.8333, 0.5, 0.2389], ["C", 0.0, 0.8333, 0.2389], ["C", 0.0, 0.3333, 0.2389], ["H", 0.1667, 0.6667, 0.2628], ["H", 0.3333, 0.0, 0.2628], ["H", 0.1667, 0.1667, 0.2628], ["H", 0.3333, 0.5, 0.2628], ["H", 0.5, 0.8333, 0.2628], ["H", 0.5, 0.3333, 0.2628], ["H", 0.6667, 0.6667, 0.2628], ["H", 0.8333, 0.0, 0.2628], ["H", 0.6667, 0.1667, 0.2628], ["H", 0.8333, 0.5, 0.2628], ["H", 0.0, 0.8333, 0.2628], ["H", 0.0, 0.3333, 0.2628], ["O", 0.1609, 0.8444, 0.6463], ["Al", 0.0097, 0.013, 0.7167], ["O", 0.8173, 0.4377, 0.9106], ["O", 0.1641, 0.023, 0.9179], ["O", 0.6981, 0.2263, 0.8532], ["O", 0.9472, 0.2043, 0.8421], ["O", 0.0712, 0.7013, 0.9123], ["O", 0.9442, 0.1207, 0.6979], ["O", 0.1187, 0.9393, 0.6979], ["O", 0.5084, 0.2316, 0.8061], ["O", 0.9175, 0.3852, 0.6935], ["O", 0.6815, 0.0454, 0.9141], ["O", 0.2695, 0.2755, 0.8185], ["Al", 0.9205, 0.5729, 0.9364], ["La", 0.8812, 0.2635, 0.8917], ["Al", 0.7848, 0.9817, 0.9359], ["O", 0.2862, 0.7019, 0.8696], ["O", 0.4823, 0.9822, 0.6491], ["Al", 0.0805, 0.1621, 0.8307], ["O", 0.1745, 0.4174, 0.7037], ["O", 0.155, 0.3201, 0.9616], ["Al", 0.6612, 0.6538, 0.9417], ["O", 0.9725, 0.1, 0.9163], ["O", 0.6782, 0.3502, 0.6486], ["Al", 0.7974, 0.9854, 0.6747], ["Al", 0.4609, 0.6794, 0.8498], ["Al", 0.5307, 0.3436, 0.675], ["La", 0.7076, 0.9818, 0.7527], ["O", 0.8665, 0.6712, 0.6488], ["O", 0.3718, 0.9367, 0.9085], ["O", 0.6956, 0.4791, 0.6938], ["Al", 0.3381, 0.3309, 0.8563], ["Al", 0.6707, 0.5674, 0.8316], ["O", 0.1657, 0.1786, 0.7317], ["Al", 0.8468, 0.4878, 0.6741], ["O", 0.0377, 0.6586, 0.6946], ["O", 0.5833, 0.726, 0.7583], ["Al", 0.0269, 0.5108, 0.7255], ["O", 0.0067, 0.3509, 0.7498], ["Al", 0.4881, 0.8227, 0.6749], ["O", 0.8902, 0.5162, 0.7469], ["Al", 0.5139, 0.3397, 0.9451], ["O", 0.8259, 0.1293, 0.9632], ["Al", 0.5061, 0.1346, 0.7738], ["O", 0.9988, 0.9992, 0.9661], ["O", 0.4203, 0.936, 0.781], ["Al", 0.1157, 0.5986, 0.8846], ["Al", 0.1682, 0.8115, 0.7185], ["O", 0.1689, 0.8383, 0.9636], ["Al", 0.2343, 0.7822, 0.7733], ["O", 0.6519, 0.7162, 0.8439], ["Al", 0.0512, 0.0306, 0.8898], ["La", 0.9643, 0.8259, 0.7869], ["O", 0.5424, 0.8712, 0.856], ["Al", 0.7699, 0.7503, 0.8758], ["O", 0.4951, 0.0124, 0.9632], ["O", 0.3183, 0.6883, 0.6473], ["O", 0.5873, 0.4895, 0.9189], ["O", 0.8859, 0.9152, 0.7454], ["Al", 0.5392, 0.0718, 0.927], ["O", 0.0036, 0.5017, 0.9627], ["O", 0.4112, 0.9962, 0.8423], ["O", 0.313, 0.8466, 0.6905], ["Al", 0.9871, 0.8451, 0.6675], ["Al", 0.3575, 0.019, 0.671], ["O", 0.8503, 0.8529, 0.6896], ["Al", 0.1684, 0.3472, 0.7413], ["O", 0.1093, 0.4636, 0.9095], ["O", 0.4749, 0.4628, 0.6495], ["O", 0.1683, 0.3528, 0.6512], ["O", 0.0138, 0.5323, 0.6465], ["O", 0.8729, 0.3661, 0.8029], ["Al", 0.4028, 0.3205, 0.7906], ["O", 0.4143, 0.2233, 0.7578], ["O", 0.9443, 0.8861, 0.868], ["Al", 0.3322, 0.4651, 0.6791], ["O", 0.7361, 0.7912, 0.9127], ["Al", 0.6489, 0.4083, 0.8927], ["O", 0.9921, 0.9869, 0.646], ["O", 0.4274, 0.7107, 0.8099], ["O", 0.6798, 0.0431, 0.8051], ["O", 0.5381, 0.2312, 0.9154], ["Al", 0.5033, 0.9114, 0.8179], ["Al", 0.5227, 0.1863, 0.843], ["Al", 0.1299, 0.1361, 0.9447], ["O", 0.4396, 0.1594, 0.698], ["O", 0.5165, 0.5071, 0.966], ["O", 0.3584, 0.1607, 0.6476], ["O", 0.0102, 0.0289, 0.8047], ["Al", 0.8011, 0.2035, 0.8245], ["O", 0.329, 0.2026, 0.9625], ["Al", 0.1677, 0.694, 0.6648], ["O", 0.8277, 0.649, 0.9603], ["Al", 0.3442, 0.2163, 0.7225], ["O", 0.3819, 0.5042, 0.8622], ["O", 0.5338, 0.5024, 0.8022], ["Al", 0.1998, 0.8796, 0.9263], ["Al", 0.4019, 0.885, 0.8732], ["O", 0.4515, 0.6492, 0.6891], ["O", 0.3042, 0.6296, 0.9628], ["O", 0.41, 0.3776, 0.7008], ["Al", 0.8439, 0.3547, 0.7642], ["O", 0.8291, 0.6007, 0.8133], ["O", 0.4941, 0.3129, 0.8626], ["Al", 0.9609, 0.5466, 0.8205], ["O", 0.3238, 0.4341, 0.7655], ["O", 0.6555, 0.8563, 0.6479], ["Al", 0.1563, 0.4824, 0.9465], ["O", 0.6402, 0.9338, 0.6993], ["La", 0.6524, 0.6577, 0.7141], ["Al", 0.007, 0.2919, 0.6798], ["O", 0.6762, 0.1957, 0.7568], ["O", 0.1944, 0.6716, 0.7398], ["O", 0.1661, 0.181, 0.8675], ["O", 0.6526, 0.338, 0.9659], ["O", 0.9926, 0.5077, 0.8564], ["O", 0.1713, 0.8878, 0.7535], ["O", 0.8566, 0.1612, 0.65], ["Al", 0.4583, 0.6022, 0.7837], ["O", 0.6817, 0.8213, 0.9631], ["O", 0.1095, 0.6944, 0.8016], ["O", 0.7329, 0.5652, 0.8689]]}, "definitions": "The barrier for holes is the channel's valence edge less the insulator's, and that for electrons is the insulator's conduction edge less the channel's. By our own rule, the glass's valence edge passes over one filled level for every 20 anions, which in oxides usually puts it 0.2 to 0.7 eV under the highest, and with nitrogen can put it further. Its conduction edge passes over up to as many empty levels that are spread over fewer than ten atoms.", "run_times": ["r²SCAN and HSE06 on the channel's crystal (8 atoms): 8 s on 16 vCPUs (Intel Xeon).", "melt, quench and vibrations of the glass with PET-MAD, 6 runs (120 atoms): 2,777 to 2,895 s each on 4 vCPUs (AMD EPYC).", "r²SCAN relaxation of the glass in the DFT code, 6 runs (120 atoms): 106 to 367 s each on 16 vCPUs (AMD EPYC, Intel Xeon).", "levels of the glass in the DFT code, once with HSE06 and twice with dielectric-dependent PBE0, 6 runs (120 atoms): 172 to 497 s each on 16 vCPUs (AMD EPYC, Intel Xeon).", "melt and quench of the insulator on the channel with PET-MAD, 10 runs (290 atoms): 788 to 1,749 s each on 16 vCPUs (AMD EPYC, Intel Xeon).", "r²SCAN relaxation of the stack in the DFT code, 10 runs (386 atoms): 160 to 285 s each on 16 vCPUs (AMD EPYC, Intel Xeon)."]}